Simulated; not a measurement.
{"formula": "MoO3", "space_group": "Pnma", "property": "an insulator's gap by GW with its levels iterated, and r²SCAN's screening held", "method": {"name": "evGW₀, starting from the crystal as relaxed in r²SCAN+rVV10", "program": "VASP 6.6.1; our DFT code", "as_run": ["evGW₀, by VASP on top of our DFT code's G₀W₀, on the structure that r²SCAN+rVV10 relaxed in our DFT code, without spin–orbit coupling or phonons. The levels in G are iterated, while the orbitals and the screening stay r²SCAN's."], "by_quantity": ["band gap, least direct gap: evGW₀"], "in_general": "The quasiparticle levels are put back into the Green's function until they reproduce themselves, while the orbitals and the screening stay r²SCAN's. That suits s and p semiconductors, and fails where r²SCAN's bands are poor. Spin–orbit coupling and phonons are left out. On nine simple solids it missed measured gaps, with phonons' effect removed, by 0.1 eV on average and 0.4 at worst. Our DFT code calculates the first step and VASP the further cycles. Our own scripts extrapolate the first step in plane waves and k-points, add the cycles' change, and interpolate onto denser bands."}, "notes": ["evGW₀, by VASP on top of our DFT code's G₀W₀, on the structure that r²SCAN+rVV10 relaxed in our DFT code, without spin–orbit coupling or phonons. The levels in G are iterated, while the orbitals and the screening stay r²SCAN's."], "values": {"band_gap_by_evGW₀_in_eV": 3.87, "least_direct_gap_by_evGW₀_in_eV": 4.86}, "structure": {"cell": {"a": 13.766, "b": 3.677, "c": 3.907}, "sites": [["Mo", "4c", 0.105, 0.25, 0.0779], ["O", "4c", 0.0889, 0.25, 0.5205], ["O", "4c", 0.2256, 0.25, 0.0345], ["O", "4c", 0.4338, 0.25, 0.4999]], "relaxed_in": "r²SCAN+rVV10", "starting_structure": "a measured one from the Crystallography Open Database"}, "notes_on_the_results": {"notes": ["Band gap by evGW₀: 3.87 eV, indirect, from the zone-boundary point k = (0, 0.5, 0.5) to Γ. The least direct gap is 4.86 eV, at Γ. Here k is in the reciprocal axes of the conventional cell.", "Between the two edge states r²SCAN gives a gap of 2.32 eV, one step of GW from it gives 3.64 and evGW₀ gives 3.87.", "One step keeps only the share Z of the correction, 0.73 at the top and 0.77 at the bottom, and iterating the levels restores part of the rest.", "Convergence: the first step is our DFT code's, extrapolated in its k-mesh and basis, with a remainder that is fitted to higher cutoffs in small cells. What the cycles add to it is VASP's, on 12 k-points with the screening cut off at 100 eV. The numerical error is about ±0.09 eV, its largest part from the first step's extrapolations."], "on_the_method": {"caveats": ["The numerical error is about ±0.09 eV, its largest part from the first step's extrapolations."], "uncertainty_of_the_calculation": {"band gap": "0.09 eV"}}}, "run_times": {"this_calculation": ["Our DFT code, G₀W₀@r²SCAN quasiparticle energies with their ground state, 4 runs (16 atoms): from 34 s (4 k-points, 513 bands, 100 eV screening cutoff) to 6.0 min (4 k-points, 1,016 bands, 165 eV screening cutoff) on 4 vCPUs (AMD EPYC), summing to 9.6 min.", "Our DFT code, G₀W₀@r²SCAN quasiparticle energies with their ground state, 2 runs (16 atoms): 4.2 min (30 k-points, 513 bands, 100 eV screening cutoff) and 4.6 min (4 k-points, 1,947 bands, 260 eV screening cutoff) on 16 vCPUs (AMD EPYC).", "Our DFT code, r²SCAN+rVV10 single point with band energies (16 atoms, 50 k-points, bands at 12 k-points): 12 s on 4 vCPUs (AMD EPYC)."]}}